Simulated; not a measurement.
{"formula": "KV2O4(IO3)3", "space_group": "Ima2", "property": "the gap in a hybrid made for molecules, with unscreened exchange at long range", "method": {"name": "a long-range corrected hybrid, starting from the crystal as relaxed in r²SCAN", "program": "dft", "settings": {"hybrid": "LC-wPBE"}, "run_in": "LC-ωPBE", "as_run": ["The DFT code calculated the crystal as relaxed in r²SCAN, with no atom moved, in LC-ωPBE, which has no exact exchange at short range and 100% at long range, on PBE."], "in_general": "CAM-B3LYP (Yanai et al., 2004) and LC-ωPBE (Vydrov and Scuseria, 2006) lack a crystal's screening. Spin–orbit coupling and zero-point motion are left out. Allowing for those, in our tests CAM-B3LYP's gaps were 1 to 3 eV too wide in semiconductors and main-group oxides, and LC-ωPBE's 4 to 5, reaching 5 and 7 with partly filled d shells. CAM-B3LYP was within about 1 eV in alkali halides and alkaline-earth fluorides. The DFT code gives the levels and the moments. Our own scripts find the band edges, taking levels between the k-mesh's points from a like hybrid of shorter range."}, "notes": ["The DFT code calculated the crystal as relaxed in r²SCAN, with no atom moved, in LC-ωPBE, which has no exact exchange at short range and 100% at long range, on PBE."], "values": {"band_gap_by_LC-ωPBE_in_eV": 7.89}, "structure": {"cell": {"a": 13.806, "b": 10.267, "c": 8.093}, "sites": [["K", "4b", 0.25, 0.1064, 0.0047], ["V", "8c", 0.129, 0.017, 0.4594], ["I", "4b", 0.25, 0.7199, 0.2141], ["I", "8c", 0.0113, 0.2457, 0.2268], ["O", "4a", 0, 0, 0.5043], ["O", "4b", 0.25, 0.5191, 0.8795], ["O", "4b", 0.25, 0.6525, 0.4179], ["O", "8c", 0.0408, 0.1581, 0.9037], ["O", "8c", 0.1005, 0.11, 0.2551], ["O", "8c", 0.0973, 0.6597, 0.7982], ["O", "8c", 0.1496, 0.6175, 0.1309], ["O", "8c", 0.1531, 0.141, 0.5743]], "relaxed_in": "r²SCAN", "starting_structure": "a measured one from the Crystallography Open Database"}, "notes_on_the_results": {"notes": ["Band gap (LC-ωPBE): 7.89 eV, direct, at the zone-boundary point k = (1, 0, 0). r²SCAN's own gap is 1.85 eV, and direct. Here k is in the reciprocal axes of the conventional cell."]}, "run_times": {"this_calculation": ["LC-ωPBE single point (38 atoms, 3×3×3 k-mesh): 1.9 min on 32 vCPUs (AMD EPYC).", "The DFT code, double-range-separated hybrid single point with band energies (38 atoms, 3×3×3 k-mesh, bands at 6 k-points): 6.7 min on 32 vCPUs (Intel Xeon).", "Together these used 4.6 vCPU-hours."]}}